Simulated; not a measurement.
{"formula": "Gd2Mo0.5Ti1.5O7", "space_group": "I4_1/a", "property": "random alloy", "of": {"alloy": "Gd2(Mo1-xTix)2O7", "x": 0.75}, "method": {"name": "r²SCAN+U (U = 2.7 eV on Mo and 1.4 eV on Ti) on a special quasirandom cell of 88 atoms, at 0 K and without the entropy of mixing; the gap is HSE06's without spin–orbit coupling, from that cell's highest filled level to its lowest empty one", "program": "The DFT code, and icet 4.0 for the arrangement", "known_error": "In our one test on a magnet of a 4d or 5d metal HSE06's gap was about 2 eV wider than the measured one, and in 44 magnetic insulators of 3d metals it missed by 0.7 eV on average."}, "notes": ["The gap is that of one small arrangement, whose outermost levels may lie on a few atoms, so it can differ in a larger cell.", "In our tests two codes' mixing energies differed by up to 1.3 meV per atom, which here would be 0.04 eV in the interaction parameter.", "r²SCAN+U can choose the wrong magnetic order for an end member, or give one to a crystal that really has none.", "The cell holds only 4 Mo atoms, so it is a rough stand-in for a random alloy.", "The distances are means over each shared site's 6 nearest atoms.", "The formation energy is relative to ferromagnetic hcp Gd, Mo's fitted energy, Ti's fitted energy and O₂'s fitted energy."], "caution": "Some of these results are doubtful; see the notes after them.", "values": {"band_gap_eV": 1.67, "mixing_energy_meV_per_atom": 4.9, "interaction_parameter_eV_per_shared_site": 0.142, "formation_energy_eV_per_atom": -3.439, "net_spin_moment_μB_per_atom": null, "mean_sizes_of_spin_moments_in_atomic_spheres_μB": {"Gd": 6.83, "Mo": 1.11}, "density_g_per_cm3": 6.77, "volume_Å3_per_atom": 12.19, "volume_above_vegards_law_percent": 0.1, "mean_nearest_neighbour_distances_Å": {"Mo–O": 2.03, "Ti–O": 1.97}}, "structure": {"origin_choice": 2, "cell": {"a": 7.239, "c": 10.233}, "sites": [["Gd", "8c", 0, 0, 0], [{"Mo": 0.25, "Ti": 0.75}, "8d", 0, 0, 0.5], ["O", "4a", 0, 0.25, 0.125], ["O", "8e", 0, 0.25, 0.4204], ["O", "16f", 0.2047, 0.0446, 0.6265]], "relaxed_in": "r²SCAN+U", "starting_structure": "one between the relaxed Gd2Mo2O7 and Gd2Ti2O7, both begun in the structure of Gd2Mo2O7, which is a calculated one from the Materials Project"}, "ground_state": {"method": "r²SCAN+U", "program": "dft", "energy_above_hull_meV_per_atom": 5}, "notes_on_the_results": {"notes": ["By a learned potential, Gd2Ti2O7 would distort in this structure and gain 2 meV per atom. Its energy and volume leave that out, while the alloy's cell was free to distort, so the mixing energy may be too low, and the departure from Vegard's law may be the distortion's.", "The cell's spins were started in the antiferromagnetic order that was found for Gd2Ti2O7, with its ions' orbitals filled as in the end members. Another cell, which was started in Gd2Mo2O7's order, gave a mixing energy of 5.0 meV per atom, at x = 0.75. No other start was tried, so a lower state may exist, and a real alloy's spins may be disordered. The mixing energy is taken from each end member's own lowest state, which for Gd2Mo2O7 is ferromagnetic.", "Gd2Ti2O7 has no spin on some or all of the sites of Mo, whose spins were started all parallel, which needn't be their own order.", "The structure is the supercell's average, in Gd2Mo2O7's symmetry, and the atoms lie up to 0.12 Å from its sites. A learned potential took the relaxation's first steps, and DFT finished it.", "The cell's net moment of 0.09 μB per atom doesn't count as a value, since it may depend on this one arrangement, and on how its spins were started."]}, "run_times": {"this_property": ["r²SCAN+U single point (22 atoms, 4×4×4 k-mesh, spin-polarised): 35 s on 4 vCPUs (AMD EPYC).", "r²SCAN+U search for the lowest filling of the orbitals, 3 runs (22 atoms, 2×2×2 k-mesh, spin-polarised, light settings): 20 s to 5.3 min each on 4 vCPUs (AMD EPYC), summing to 8.0 min.", "r²SCAN+U single point, 9 runs (22 atoms, spin-polarised): from 11 s (4×4×4 k-mesh, light settings) to 26 s (4×4×4 k-mesh) on 4 vCPUs (AMD EPYC), summing to 2.5 min.", "r²SCAN+U single point, 13 runs (spin-polarised): from 14 s (22 atoms, 4×4×4 k-mesh, light settings) to 39 s (44 atoms, 32 k-points, light settings) on 16 vCPUs (AMD EPYC), summing to 4.1 min.", "r²SCAN+U relaxation, 5 runs (22 atoms, spin-polarised): from 16 s (4×4×4 k-mesh, 3 steps) to 36 s (5×5×5 k-mesh, 5 steps) on 16 vCPUs (AMD EPYC), summing to 1.9 min.", "r²SCAN+U single point with band energies, 2 runs (22 atoms, 5×5×5 k-mesh, spin-polarised): 17 s (bands at 29 k-points) and 29 s (bands at 82 k-points) on 16 vCPUs (AMD EPYC).", "The learned potential PET-OMat, first guess at the structure, which DFT may not use (22 atoms): 9 s on 4 vCPUs (AMD EPYC).", "r²SCAN+U single point, 3 runs (22 atoms, spin-polarised): from 13 s (4×4×4 k-mesh, light settings) to 26 s (4×4×4 k-mesh) on 4 vCPUs (AMD EPYC), summing to 55 s.", "r²SCAN+U single point, 9 runs (spin-polarised): from 8 s (22 atoms, 4×4×4 k-mesh, light settings) to 13 min (88 atoms, 45 k-points) on 16 vCPUs, summing to 25 min.", "r²SCAN+U relaxation, 8 runs (spin-polarised): from 10 s (22 atoms, 5×5×5 k-mesh, 2 steps) to 8.4 min (88 atoms, 3×3×3 k-mesh, 4 steps) on 16 vCPUs, summing to 19 min.", "r²SCAN+U single point with band energies, 4 runs (spin-polarised): from 24 s (22 atoms, 5×5×5 k-mesh, bands at 63 k-points) to 12 min (88 atoms, 45 k-points, bands at 37 k-points) on 16 vCPUs, summing to 24 min.", "The learned potential PET-OMat, relaxations of the shaken end members, with the choice of their supercell (88 atoms): 1.7 min on 4 vCPUs (AMD EPYC).", "icet and the learned potential PET-OMat, search for a special quasirandom structure, and its relaxation to start DFT from (88 atoms): 88 s on 4 vCPUs (AMD EPYC).", "r²SCAN+U relaxation, unconverged, 2 runs (88 atoms, 3×3×3 k-mesh, spin-polarised, 6 steps): 17 to 22 min each on 16 vCPUs (AMD EPYC).", "HSE06 single point with band energies, 2 runs (88 atoms, 8 k-points, bands at 2 k-points, spin-polarised): 4.8 to 5.6 min each on 32 vCPUs (AMD EPYC).", "PBEsol+U single point, 2 runs (88 atoms, 4 k-points, spin-polarised): 34 to 36 s each on 16 vCPUs.", "PBEsol+U search for the lowest filling of the orbitals (88 atoms, 4 k-points, spin-polarised, light settings): 15 min on 16 vCPUs (AMD EPYC).", "Together these used 41 vCPU-hours.", "Its runs, timed or not, include those on its pure end members."]}}